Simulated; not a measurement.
{"formula": "Cs2PdWSe4", "space_group": "Fddd", "property": "orbital make-up of the electronic states", "method": {"name": "r²SCAN+rVV10, with Löwdin's projections of the states", "program": "our DFT code", "known_error": "In our tests on 61 crystals, our DFT code and VASP agreed within 0.05 eV on a centre and 1 point on a share nine times in ten, but another choice of orbitals often changes a share by 10 to 60% of itself, and typically moves a centre by 0.1 eV, or by 0.3 for an early metal's d and 0.7 for a metal's p."}, "notes": ["Our DFT code projects the states on free atoms' orbitals, made orthogonal by Löwdin's method, and our own script averages over energy, so counts and shares are approximate.", "A shell's centre is the mean energy of the middle 80% of its filled states, over all its element's atoms, and its marks are the means around their 10% and 90% points. Its count includes its share of the bonds, so a formally empty shell has one too.", "Energies are from the valence-band top, and states are counted down to −12 eV, or −17 for Cs 5p, W 5d and Se 4p. A shell may have gaps between its marks, so its centre is a mean and needn't be a level. Weight in a distant band can pull a mark far out, and the centre too.", "The shares of the highest filled and the lowest empty state are means over any states that are degenerate with them. Those within 0.3 eV can differ, since a flatter band nearby can outweigh that state.", "The rest of the states lies in shells that aren't named, such as most elements' outer s, or in no orbital, as between the atoms. Most metals' empty p shells aren't projected on, so their neighbours' counts and shares take in part of that weight.", "The empty d shell of Cs isn't projected on, so the other atoms' shares take in part of that weight.", "These states are calculated without spin–orbit coupling, which would split Cs 5p, Se 4p and W 5d."], "caution": "The crystal's structure or ground state is in some doubt; see the notes after the results.", "values": {"filled_shells": {"Cs 5p": {"electrons_per_atom": 6.0, "centre_eV": -8.9, "lower_mark_eV": -9.0, "upper_mark_eV": -8.7}, "Pd 4d": {"electrons_per_atom": 9.2, "centre_eV": -2.4, "lower_mark_eV": -4.4, "upper_mark_eV": -0.5}, "W 5d": {"electrons_per_atom": 4.8, "centre_eV": -3.52, "lower_mark_eV": null, "upper_mark_eV": -1.3}, "Se 4p": {"electrons_per_atom": 4.6, "centre_eV": -3.1, "lower_mark_eV": -4.7, "upper_mark_eV": -0.7}}, "shares_within_0.3_eV_of_the_valence_band_top_percent": {"Se 4p": 60, "Pd 4d": 30, "W 5d": 7, "the rest": 3}, "shares_within_0.3_eV_of_the_conduction_band_bottom_percent": {"W 5d": 54, "Se 4p": 32, "Pd 4d": 2, "the rest": 11}, "shares_of_the_highest_filled_state_percent": {"Se 4p": 65, "Pd 4d": 26, "W 5d": 7, "the rest": 2}, "shares_of_the_lowest_empty_state_percent": {"W 5d": 53, "Se 4p": 25, "Pd 4d": 4, "the rest": 18}}, "structure": {"origin_choice": 2, "cell": {"a": 5.762, "b": 14.488, "c": 24.714}, "sites": [["Cs", "16g", 0.125, 0.125, 0.3029], ["Pd", "8a", 0.125, 0.125, 0.125], ["W", "8b", 0.125, 0.125, 0.625], ["Se", "32h", 0.1012, 0.2779, 0.8192]], "relaxed_in": "r²SCAN+rVV10", "starting_structure": "a calculated one from the Alexandria database"}, "ground_state": {"method": "r²SCAN+rVV10", "program": "our DFT code", "energy_above_hull_meV_per_atom": 14, "magnetic_order": "none"}, "notes_on_the_results": {"notes": ["Part of W 5d lies far down, among the s bands, which pull its lower mark down to −7.5 eV, so that isn't given as a value.", "The highest energy at which Cs 5p holds most of the states is −8.74 eV, and the next band begins 3.05 eV above that.", "The remaining notes are on the crystal's structure and ground state.", "At its size, the gap in r²SCAN+rVV10 is typically 20 to 40% too narrow, by our tests, and can be under half the real one."]}, "run_times": {"this_property": ["Our DFT code, r²SCAN+rVV10 single point with density of states (16 atoms, 6×6×6 k-mesh, 11×11×11 k-mesh for the density of states): 2.3 min on 16 vCPUs (Intel Xeon)."]}}